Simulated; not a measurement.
{"formula": "YCu5Al", "space_group": "Pnma", "property": "electric field gradients and quadrupole couplings", "method": {"name": "r²SCAN", "program": "dft", "known_error": "In our tests on 74 crystals, 83 quadrupole couplings of various elements lay typically 10% from the measured ones, and within 25% four times in five, though small ones can be far off."}, "notes": ["The gradients are for atoms at rest. Vzz is the tensor's principal value of largest size. A coupling is the size of eQVzz/h, for the isotope's tabulated quadrupole moment Q (Stone, IAEA, INDC(NDS)-0833, 2021). A site's number counts its element's sites in the structure's order."], "caution": "Some of these results are doubtful; see the notes after them.", "values": {"sites": {"Y": {"Vzz_1e21_V_per_m2": 1.18, "asymmetry": 0.18}, "Cu1": {"Vzz_1e21_V_per_m2": -4.1, "asymmetry": 0.4, "Vzz_axis": "at 33° to its shortest bond (to Cu)", "isotope": "63Cu", "quadrupole_coupling_size_MHz": 21.8, "highest_NQR_line_MHz": 11.2}, "Cu2": {"Vzz_1e21_V_per_m2": -2.88, "asymmetry": 0.12, "Vzz_axis": "at 32° to its shortest bond (to Cu)", "isotope": "63Cu", "quadrupole_coupling_size_MHz": 15.3, "highest_NQR_line_MHz": 7.69}, "Cu3": {"Vzz_1e21_V_per_m2": -4.22, "asymmetry": 0.46, "Vzz_axis": "towards a neighbouring Al", "isotope": "63Cu", "quadrupole_coupling_size_MHz": 22.4, "highest_NQR_line_MHz": 11.6}, "Cu4": {"Vzz_1e21_V_per_m2": -2.34, "asymmetry": 0.42, "Vzz_axis": "at 16° to its shortest bond (to Cu)", "isotope": "63Cu", "quadrupole_coupling_size_MHz": 12.4, "highest_NQR_line_MHz": 6.39}, "Al": {"Vzz_1e21_V_per_m2": -1.13, "asymmetry": 0.69, "isotope": "27Al", "quadrupole_coupling_size_MHz": 4.01, "highest_NQR_line_MHz": 1.12}}}, "structure": {"cell": {"a": 8.01, "b": 4.928, "c": 10.181}, "sites": [["Y", "4c", 0.2432, 0.25, 0.058], ["Cu", "4c", 0.0937, 0.25, 0.5159], ["Cu", "4c", 0.1825, 0.25, 0.7525], ["Cu", "4c", 0.4389, 0.25, 0.5921], ["Cu", "8d", 0.0658, 0.0054, 0.3065], ["Al", "4c", 0.3539, 0.25, 0.3562]], "relaxed_in": "r²SCAN", "starting_structure": "a calculated one from the Alexandria database"}, "ground_state": {"method": "r²SCAN", "program": "dft", "energy_above_hull_meV_per_atom": 7, "magnetic_order": "none"}, "notes_on_the_results": {"notes": ["By Löwdin's projections, Cu1's d orbitals hold 9.74 electrons, and dxy + dx²−y² − (dxz + dyz)/2 − dz² is 0.00, with z along the axis of Vzz; Cu2's d orbitals hold 9.75 electrons, and dxy + dx²−y² − (dxz + dyz)/2 − dz² is −0.01, with z along the axis of Vzz; Cu3's d orbitals hold 9.73 electrons, and dxy + dx²−y² − (dxz + dyz)/2 − dz² is +0.01, with z along the axis of Vzz. These counts move charge from anions to cations, so they compare only between sites with like neighbours, and to about 0.03 electron. A positive imbalance makes Vzz more positive, but uneven p orbitals, which aren't counted, often outweigh it.", "At Y and Al, a coarser mesh of k-points may change the gradient by up to a quarter, or by 0.04 × 10²¹ V/m² where it is small."]}, "run_times": {"this_property": ["r²SCAN single point with electric field gradients, 2 runs (28 atoms): 41 s (140 k-points) and 80 s (270 k-points) on 16 vCPUs (Intel Xeon).", "r²SCAN single point (28 atoms, 240 k-points): 74 s on 16 vCPUs (Intel Xeon).", "Together these used 52 vCPU-minutes."]}}